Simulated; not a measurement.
{"material": "amorphous SiO₂/largely crystalline HfO₂ with an oxide layer of 75% Gd and 25% In", "family": "dipole layers between amorphous silica and largely crystalline hafnia", "design": {"dopant": "Gd", "codopant": "In", "share": 25}, "added_cations_1e14_per_cm2": {"Gd": 5.44, "In": 1.81}, "method": "Learned potentials made this structure. NEP89 quenched the two films, and PET-MAD relaxed them, and then, with every mass set to 25 u, melted the middle of the stack at 5000 K, held it at 3200 K for 4.5 ps, cooled it to 1400 K in 9 ps and then to 100 K, and relaxed it. r²SCAN in VASP at 420 eV (PAW, Γ point, dipole correction) then relaxed it for up to 12 steps, towards 0.12 eV/Å. Atoms tagged 0 stayed where the potentials put them, and those tagged 2 moved as one body. A threshold shift is the vacuum step of a blank, which is the same stack with a layer of HfO₂, less this stack's. The learned potential is poor for open 4f shells, so it melted Y in place of Gd, and only the DFT relaxation tells the two apart. There Gd is trivalent, with its 4f electrons held in the core, so their levels are left out of the gap. Our DFT code has no PAW file of Eu, Gd or Yb with 4f in the core, so VASP calculated these cells. The undoped ones are our DFT code's.", "check_against_measurements": "This method missed its check: for six elements, differences between mean shifts were 0.32 V off, where 0.25 was allowed and predicting no change gives 0.44. That supports a large change's direction, and not its size. The other quantities are unchecked. Measured with Gd alone, in other stacks: about −0.35 V from a cap of unknown dose, though +0.11 V without the gate's silicon overlayer (Caraveo-Frescas et al., Applied Physics Letters, 2012). No measured shift was compared for In.", "limits": "There is no silicon channel, gate metal or fixed charge, and the layer was put at the interface by hand. The potentials have no explicit long-range electrostatics. PET-MAD's energies favour large dipoles more than r²SCAN's do, so it probably exaggerates differences between layers. The slab's free faces can set its gap. The melt's height is fixed by an assumed volume for each oxide, which the added thickness mostly repeats.", "note": "This is one small glass. Its step scatters from glass to glass by 0.6 to 1.2 V, depending on the layer, so only the mean of many is a prediction. A state's shares are of its weight inside VASP's PAW spheres, and another division would give other shares.", "zero_of_the_shifts": "The blank only adds HfO₂ to HfO₂, which should shift nothing, yet its vacuum step lies 0.26 ± 0.05 V from that of the stack with no layer, for an unknown cause. So the zero of these shifts is unsure by about that much, and those from the blank were mostly more negative than the measured ones.", "threshold_shift_of_all_cells_V": {"mean": -0.324, "standard_error": 0.075, "cells": 127, "mean_from_the_stack_with_no_layer": -0.064}, "r2SCAN": {"vacuum_step_hafnia_less_silica_eV": -1.184, "slab_gap_eV": 3.868, "highest_filled_state_shares": {"O": 0.91, "Si": 0.0, "Hf": 0.08, "Gd": 0.0, "In": 0.01}, "lowest_empty_state_shares": {"O": 0.4, "Si": 0.04, "Hf": 0.08, "Gd": 0.09, "In": 0.39}, "threshold_shift_V": -0.155, "largest_force_left_eV_per_angstrom": 0.119, "dopants": {"Gd": {"effective_coordination_number": 5.15, "oxygen_bond_angstrom": 2.273, "share_of_its_oxygens_on_Si": 0.68, "share_of_its_oxygens_on_Hf": 0.39}, "In": {"effective_coordination_number": 4.97, "oxygen_bond_angstrom": 2.169, "share_of_its_oxygens_on_Si": 0.73, "share_of_its_oxygens_on_Hf": 0.36}}, "Si_O_Si_bridges": 39, "oxygens_on_one_Si": 18, "O_O_bonds": 0}, "structure_from_the_learned_potentials": {"cell_angstrom": [10.5, 10.5, 30.0], "elements": "O Si O O O O Si O O O Si O O O Si O O Si O Si O Si O O O Si O Si Si O Si Si O O O O Si O O O O O Si O O O O O Si Si Si Si O O O O O O O O Si O O Si Si Si O O Si O Si O Hf O O O Hf Hf Hf O O O Hf Hf O O O Hf Hf O O Hf O O O O Hf O O Hf Hf Hf O O O O O O Hf O Hf O O O O O Hf O Hf Hf O Hf O Hf O O O O O O Hf O Hf O O O O O Hf Hf O O O O Gd O O O O O O Gd O O Gd In Gd Gd Gd O O O In O", "tags": "10101111011001011011101010001011110111000010000100101010010000010110110022222221112212211212111112211222112221112121212121212121221122121211121111111111111111111111", "positions_angstrom": [[3.846, 0.627, 11.513], [9.276, 6.598, 9.156], [4.208, 8.501, 11.664], [2.996, 5.014, 5.439], [5.655, 4.275, 12.832], [10.178, 7.408, 12.587], [0.208, 8.795, 13.258], [2.168, 3.843, 15.231], [1.563, 6.036, 7.17], [8.804, 6.202, 10.64], [1.21, 2.836, 16.04], [9.256, 2.443, 7.724], [2.486, 1.594, 9.164], [4.015, 3.232, 11.212], [8.118, 1.306, 7.613], [8.076, 0.164, 11.569], [4.444, 1.879, 13.595], [5.619, 5.34, 8.71], [1.354, 2.645, 11.489], [4.365, 9.754, 10.708], [7.719, 1.526, 14.604], [3.418, 9.474, 7.694], [9.042, 3.137, 11.785], [8.483, 7.932, 8.638], [1.185, 9.703, 12.404], [4.455, 5.193, 6.142], [5.246, 6.572, 5.78], [1.819, 4.564, 6.507], [4.676, 1.976, 11.989], [4.248, 5.209, 7.8], [10.239, 2.106, 11.731], [1.19, 2.282, 9.86], [3.457, 9.762, 14.582], [0.944, 8.561, 14.678], [0.328, 7.123, 9.103], [3.549, 5.603, 12.406], [7.801, 9.571, 12.775], [2.189, 8.979, 16.888], [0.644, 3.569, 9.011], [4.739, 2.2, 7.856], [10.146, 8.079, 6.729], [4.772, 8.794, 7.118], [8.738, 6.854, 12.102], [6.522, 4.073, 8.191], [7.016, 1.912, 6.579], [3.622, 9.763, 9.296], [6.17, 6.789, 8.238], [6.249, 1.889, 11.487], [5.922, 2.996, 7.1], [5.887, 7.631, 6.865], [6.962, 0.74, 10.513], [8.675, 8.676, 7.212], [1.43, 2.773, 17.631], [8.685, 10.321, 7.261], [10.411, 1.421, 13.188], [0.257, 4.085, 6.404], [2.465, 3.141, 7.028], [7.482, 4.582, 15.242], [2.119, 8.528, 7.547], [7.323, 1.287, 9.028], [10.026, 3.853, 7.857], [3.101, 0.407, 6.96], [5.366, 3.873, 5.84], [4.628, 4.707, 11.633], [0.922, 7.451, 7.609], [7.31, 6.071, 14.576], [8.129, 7.147, 15.393], [9.201, 5.213, 8.258], [2.447, 8.626, 15.371], [5.342, 5.324, 10.297], [3.167, 1.871, 7.708], [7.318, 8.254, 6.375], [9.787, 2.461, 23.031], [8.432, 9.465, 24.492], [3.182, 5.961, 24.501], [8.432, 5.96, 24.493], [9.8, 5.96, 23.024], [7.13, 4.208, 24.13], [9.8, 9.462, 23.022], [5.978, 9.538, 16.857], [4.411, 7.579, 18.899], [6.855, 9.418, 20.542], [1.885, 7.71, 24.131], [7.137, 7.711, 24.122], [1.27, 1.311, 15.372], [8.374, 0.725, 22.541], [5.982, 2.463, 24.559], [0.383, 2.295, 19.289], [8.209, 7.88, 20.408], [3.124, 4.203, 22.55], [2.006, 5.593, 19.856], [1.877, 0.713, 24.138], [9.85, 4.117, 18.996], [4.327, 0.715, 18.833], [6.436, 9.704, 13.662], [4.648, 4.222, 18.897], [5.553, 9.469, 18.89], [0.73, 2.461, 24.561], [5.653, 4.208, 22.746], [5.657, 2.293, 18.7], [3.291, 4.165, 20.429], [4.548, 5.961, 23.029], [0.404, 4.208, 22.748], [5.992, 5.966, 24.551], [10.37, 1.341, 10.242], [9.55, 2.452, 20.947], [3.136, 7.713, 22.547], [5.652, 0.715, 22.746], [4.535, 2.462, 23.038], [4.437, 2.419, 20.877], [3.118, 0.841, 20.449], [4.371, 5.938, 20.913], [5.993, 9.459, 24.552], [9.542, 0.87, 18.856], [5.662, 7.712, 22.735], [1.936, 2.682, 20.517], [7.13, 0.714, 24.13], [9.604, 6.093, 20.774], [4.547, 9.463, 23.03], [9.593, 1.011, 15.06], [3.173, 2.464, 24.519], [3.064, 7.545, 20.356], [8.374, 4.202, 22.542], [8.309, 4.245, 20.352], [0.74, 5.964, 24.555], [1.384, 7.983, 19.46], [3.181, 9.464, 24.503], [7.127, 2.64, 20.172], [0.404, 0.715, 22.747], [3.122, 0.725, 22.552], [5.8, 5.972, 19.192], [6.883, 7.685, 18.671], [1.879, 4.208, 24.137], [8.424, 2.463, 24.51], [5.658, 2.282, 16.774], [0.414, 7.712, 22.738], [9.408, 7.976, 18.694], [8.387, 7.713, 22.537], [8.2, 0.702, 20.344], [0.235, 6.274, 19.037], [9.408, 9.502, 20.933], [0.74, 9.458, 24.554], [6.87, 0.596, 18.776], [10.352, 5.917, 17.169], [5.628, 0.707, 15.358], [5.755, 6.512, 14.381], [3.967, 9.43, 20.772], [9.996, 2.966, 15.877], [5.923, 10.033, 10.339], [7.326, 4.75, 18.404], [9.226, 9.605, 13.653], [2.199, 0.844, 13.345], [7.062, 5.966, 20.692], [7.701, 8.097, 12.106], [7.999, 8.559, 16.907], [8.866, 4.549, 16.897], [0.509, 9.583, 18.145], [3.778, 5.135, 14.462], [7.535, 3.33, 13.257], [1.497, 0.449, 19.469], [9.482, 10.102, 16.427], [3.262, 7.258, 14.921], [4.77, 8.217, 13.587], [8.094, 5.747, 13.117]]}, "structure_after_r2SCAN": {"cell_angstrom": [10.5, 10.5, 30.0], "elements": "O Si O O O O Si O O O Si O O O Si O O Si O Si O Si O O O Si O Si Si O Si Si O O O O Si O O O O O Si O O O O O Si Si Si Si O O O O O O O O Si O O Si Si Si O O Si O Si O Hf O O O Hf Hf Hf O O O Hf Hf O O O Hf Hf O O Hf O O O O Hf O O Hf Hf Hf O O O O O O Hf O Hf O O O O O Hf O Hf Hf O Hf O Hf O O O O O O Hf O Hf O O O O O Hf Hf O O O O Gd O O O O O O Gd O O Gd In Gd Gd Gd O O O In O", "tags": "10101111011001011011101010001011110111000010000100101010010000010110110022222221112212211212111112211222112221112121212121212121221122121211121111111111111111111111", "positions_angstrom": [[3.854, 0.676, 11.448], [9.276, 6.598, 9.156], [4.219, 8.54, 11.675], [2.996, 5.014, 5.439], [5.568, 4.4, 12.808], [10.2, 7.474, 12.585], [0.225, 8.877, 13.241], [2.178, 3.823, 14.828], [1.563, 6.036, 7.17], [8.824, 6.225, 10.637], [1.244, 2.995, 15.829], [9.256, 2.443, 7.724], [2.486, 1.594, 9.164], [4.013, 3.289, 11.106], [8.118, 1.306, 7.613], [8.102, 0.265, 11.565], [4.452, 1.975, 13.494], [5.619, 5.34, 8.71], [1.347, 2.683, 11.466], [4.369, 9.777, 10.702], [7.714, 1.649, 14.521], [3.418, 9.474, 7.694], [9.038, 3.229, 11.654], [8.483, 7.932, 8.638], [1.168, 9.809, 12.375], [4.455, 5.193, 6.142], [5.246, 6.572, 5.78], [1.819, 4.564, 6.507], [4.662, 2.036, 11.894], [4.248, 5.209, 7.8], [10.213, 2.174, 11.681], [1.198, 2.287, 9.849], [3.45, 9.901, 14.513], [0.972, 8.646, 14.652], [0.328, 7.123, 9.103], [3.444, 5.659, 12.287], [7.846, 9.65, 12.747], [2.274, 9.131, 16.831], [0.644, 3.569, 9.011], [4.739, 2.2, 7.856], [10.146, 8.079, 6.729], [4.772, 8.794, 7.118], [8.767, 6.938, 12.064], [6.522, 4.073, 8.191], [7.016, 1.912, 6.579], [3.622, 9.763, 9.296], [6.17, 6.789, 8.238], [6.241, 1.962, 11.417], [5.922, 2.996, 7.1], [5.887, 7.631, 6.865], [6.964, 0.774, 10.508], [8.675, 8.676, 7.212], [1.616, 3.125, 17.378], [8.685, 10.321, 7.261], [10.349, 1.522, 13.147], [0.257, 4.085, 6.404], [2.465, 3.141, 7.028], [7.493, 4.614, 15.129], [2.119, 8.528, 7.547], [7.323, 1.287, 9.028], [10.026, 3.853, 7.857], [3.101, 0.407, 6.96], [5.366, 3.873, 5.84], [4.562, 4.776, 11.574], [0.922, 7.451, 7.609], [7.328, 6.108, 14.505], [8.286, 7.022, 15.395], [9.201, 5.213, 8.258], [2.482, 8.754, 15.316], [5.351, 5.376, 10.284], [3.167, 1.871, 7.708], [7.318, 8.254, 6.375], [10.031, 2.834, 22.71], [8.676, 9.838, 24.17], [3.426, 6.334, 24.18], [8.676, 6.333, 24.172], [10.044, 6.333, 22.703], [7.374, 4.581, 23.809], [10.044, 9.835, 22.701], [6.084, 9.765, 16.696], [4.606, 7.922, 18.629], [7.106, 9.801, 20.308], [2.129, 8.083, 23.81], [7.381, 8.084, 23.801], [1.236, 1.402, 15.351], [8.618, 1.098, 22.22], [6.226, 2.836, 24.238], [0.587, 2.673, 19.046], [8.44, 8.225, 20.138], [3.368, 4.576, 22.229], [2.284, 5.949, 19.502], [2.121, 1.086, 23.817], [10.087, 4.506, 18.75], [4.5, 1.048, 18.552], [6.499, 9.791, 13.645], [4.91, 4.593, 18.644], [5.737, 9.805, 18.727], [0.974, 2.834, 24.239], [5.897, 4.582, 22.425], [5.831, 2.628, 18.49], [3.527, 4.538, 20.131], [4.792, 6.334, 22.707], [0.648, 4.581, 22.427], [6.236, 6.339, 24.23], [10.377, 1.353, 10.228], [9.768, 2.824, 20.659], [3.38, 8.086, 22.226], [5.896, 1.088, 22.425], [4.779, 2.835, 22.716], [4.67, 2.775, 20.545], [3.311, 1.211, 20.153], [4.592, 6.302, 20.625], [6.237, 9.832, 24.231], [9.711, 1.313, 18.552], [5.906, 8.086, 22.413], [2.183, 3.066, 20.216], [7.374, 1.087, 23.808], [9.834, 6.429, 20.507], [4.791, 9.836, 22.709], [9.58, 1.237, 15.019], [3.417, 2.837, 24.198], [3.263, 7.892, 20.072], [8.618, 4.575, 22.221], [8.53, 4.636, 20.069], [0.984, 6.338, 24.234], [1.517, 8.307, 19.36], [3.425, 9.837, 24.181], [7.362, 3.02, 19.868], [0.648, 1.088, 22.426], [3.366, 1.098, 22.23], [6.02, 6.34, 18.958], [7.062, 8.07, 18.512], [2.123, 4.581, 23.816], [8.668, 2.836, 24.189], [5.714, 2.648, 16.575], [0.658, 8.085, 22.417], [9.572, 8.164, 18.399], [8.631, 8.086, 22.216], [8.4, 1.085, 20.046], [0.48, 6.571, 18.753], [9.66, 9.87, 20.566], [0.984, 9.831, 24.232], [7.034, 0.948, 18.519], [10.748, 6.171, 16.87], [5.632, 0.941, 15.297], [5.825, 6.682, 14.373], [4.204, 9.793, 20.465], [10.051, 3.201, 15.705], [5.938, 10.056, 10.365], [7.596, 5.216, 18.166], [9.239, 9.658, 13.653], [2.188, 0.993, 13.311], [7.273, 6.324, 20.463], [7.75, 8.197, 12.034], [8.095, 8.741, 16.639], [9.081, 4.992, 16.606], [0.591, 9.898, 18.028], [3.769, 5.258, 14.357], [7.499, 3.412, 13.136], [1.66, 0.84, 19.247], [9.529, 10.316, 16.323], [3.307, 7.392, 14.878], [4.819, 8.387, 13.6], [8.073, 5.832, 13.036]]}, "run_times": ["melt and quench of 2 cells with the learned potential PET-MAD, 64 runs (164 atoms): 2,525 to 8,018 s each on 4 vCPUs (AMD EPYC, Intel Xeon).", "r²SCAN relaxation in VASP, 128 runs (164 atoms): 1,011 to 12,956 s each on 16 vCPUs (AMD EPYC, Intel Xeon).", "HSE06 single point in VASP, 4 runs (164 atoms): 1,352 to 2,880 s each on 16 vCPUs (AMD EPYC)."]}